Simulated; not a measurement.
{"formula": "Sr3B6O11F2", "space_group": "P2_1", "property": "point defect", "of": {"defect": "B vacancy", "site": ["B", "2a", 0.1044, 0.8607, 0.9369]}, "method": {"name": "HSE06 supercell at one k-point, with the atoms held where r²SCAN left them after a search in PBEsol, and corrected for its size", "program": "VASP 6.6.1, with our DFT code for the band gap and the permittivities, and pydefect 0.10.1 for the correction"}, "notes": ["At a charge of −1 or above, the vacancy's holes can bond the anions around it in many ways. So further starting structures brought those anions together, or moved one towards the empty site. The most promising new structures, if any, were also relaxed in r²SCAN, and count where it finds them clearly lower. A still lower one isn't ruled out.", "Only the nearest neighbours are listed, so longer bonds may be left out.", "The remaining notes are on the crystal's structure and ground state.", "The gap in r²SCAN is typically 20 to 30% too narrow, by our tests."], "caution": "Some of these results are doubtful; see the notes after them.", "structure": {"cell": {"a": 6.386, "b": 8.251, "c": 9.391, "beta": 101.55}, "sites": [["Sr", "2a", 0.0192, 0, 0.2369], ["Sr", "2a", 0.4354, 0.6391, 0.4683], ["Sr", "2a", 0.4536, 0.1555, 0.9474], ["B", "2a", 0.0094, 0.3154, 0.4439], ["B", "2a", 0.0698, 0.6382, 0.1436], ["B", "2a", 0.1044, 0.8607, 0.9369], ["B", "2a", 0.1078, 0.0988, 0.6272], ["B", "2a", 0.27, 0.3782, 0.2101], ["B", "2a", 0.3289, 0.8543, 0.7334], ["O", "2a", 0.0135, 0.1935, 0.7277], ["O", "2a", 0.0518, 0.4772, 0.4487], ["O", "2a", 0.0779, 0.0367, 0.9571], ["O", "2a", 0.0881, 0.292, 0.1628], ["O", "2a", 0.136, 0.7843, 0.079], ["O", "2a", 0.1622, 0.2111, 0.5148], ["O", "2a", 0.1809, 0.7518, 0.6281], ["O", "2a", 0.2726, 0.5435, 0.2003], ["O", "2a", 0.2959, 0.8265, 0.8785], ["O", "2a", 0.3075, 0.0237, 0.692], ["O", "2a", 0.4518, 0.295, 0.2727], ["F", "2a", 0.3357, 0.4404, 0.9021], ["F", "2a", 0.3722, 0.9209, 0.3884]], "relaxed_in": "r²SCAN", "starting_structure": "a measured one from the Crystallography Open Database"}, "values": {"host_band_gap_eV": 7.24, "stable_charges": null, "transition_levels": [{"charges": "+2/+1", "above_valence_band_eV": 0.81, "below_conduction_band_eV": 6.43}, {"charges": "+1/0", "above_valence_band_eV": 2.23, "below_conduction_band_eV": 5.02}, {"charges": "0/-2", "above_valence_band_eV": null, "below_conduction_band_eV": null}, {"charges": "-2/-3", "above_valence_band_eV": 2.93, "below_conduction_band_eV": 4.32}]}, "ground_state": {"method": "r²SCAN", "program": "our DFT code", "energy_above_hull_meV_per_atom": 0, "magnetic_order": "none"}, "notes_on_the_results": {"notes": ["Charges from +3 to −3 were calculated, in a supercell of 88 atoms whose images lie 10.2 Å apart. There, at one mean-value k-point, away from Γ, VASP relaxed 58 defect structures with PBEsol, and then, with r²SCAN, the best at each charge that the defect held. A relaxation stops, often at its first step in the second functional, once it is predicted to gain under 4 meV more in the first or 8 meV in the second, and that gain is counted. One that runs out of steps may have up to 50 meV left. The size correction (after Kumagai and Oba) uses a static permittivity of 7.3 to 8.6 by axis. Of three sites it is on the one that is lowest at a charge of −3, by 0.91 and 1.59 eV in PBEsol. Its other charges were started only there, and on another site its levels may differ. Of the six sites that B has, only three were calculated.", "VASP then ran HSE06 on seven of the defect's structures and on the perfect cell, with the atoms held. Those are the states that were stable in r²SCAN or might become so, and the hybrid hasn't tested any other charge. The valence-band top is the perfect cell's highest level, moved by r²SCAN's step from its k-point to the true top, and the gap of 7.2 eV is HSE06's by our DFT code.", "At a charge of −1 its lowest structure was run only without spin, between two states that have spin. So a lower state there may have been missed, and the level that skips it isn't settled.", "A hybrid can put a charge's structures and spins in another order than r²SCAN does, and tends to favour bonds between anions. So any other one that r²SCAN had relaxed was to be repeated too, if by r²SCAN's differences of energy it would come within 0.2 eV of being stable in HSE06, or within 0.8 eV where it has more such bonds than r²SCAN's choice. That added three runs, at a charge of +1 and −1. For the charge of −1, a state with one more such bond and no unpaired electron lies 0.36 eV below the first one that HSE06 ran, and takes its place. r²SCAN had put it about as low as its own choice.", "As the Fermi level rises through the gap, the defect's charge seems to go from +2 to +1, then 0, then −2, then −3. (+2/+1) lies 0.81 eV above the valence-band top and 6.43 eV below the conduction-band bottom. (+1/0) lies 2.23 eV above the valence-band top and 5.02 eV below the conduction-band bottom. (0/−2) isn't settled, and came out 2.53 eV above the valence-band top and 4.71 eV below the conduction-band bottom. It takes more than one electron at once (negative U), and there the charge −1 lies 0.11 eV higher. (−2/−3) lies 2.93 eV above the valence-band top and 4.32 eV below the conduction-band bottom.", "At a charge of −3, one O atom nearby moves 1.3 Å away from the site, and then has 2 B at 1.49 to 1.53 Å, while 2 other O atoms move 0.9 to 1.0 Å away from the site. At a charge of −2, with one unpaired electron and 75% of the atoms' spin on one O, one O atom nearby moves 1.3 Å away from the site, and then has 2 B at 1.49 to 1.54 Å, while 2 other O atoms move 0.9 to 1.0 Å away from the site. At a charge of 0, with one unpaired electron and 90% of the atoms' spin on two O, one O atom nearby moves 1.2 Å, and then has 1 O at 1.35 Å, while one other O atom moves 1.0 Å away from the site. At a charge of +1, one O atom nearby moves 1.6 Å, into the empty site, and then has 2 O at 1.44 to 1.50 Å, while one other O atom moves 1.1 Å away from the site. At a charge of +2, with one unpaired electron and 89% of the atoms' spin on two O, one O atom nearby moves 1.3 Å, into the empty site, and then has 2 O at 1.30 to 1.46 Å, while one other O atom moves 0.9 Å away from the site.", "At a charge of 0, HSE06 leaves a force of 1.6 eV/Å, net of any in the perfect cell, on an atom, so that state might gain up to some tenths of an eV by relaxing.", "Where this defect's charge is −2 or −3, an atom has left its site, or a carrier lies some way off, so the defect has no clear centre. The size correction's point charge is then put at whichever of several places, among the defect's parts, makes the correction largest. One point charge describes so extended a defect only roughly, so those energies and their levels are less sure.", "In the study in r²SCAN, the last hole at a charge of +2 is bound hardly more deeply, if at all, than one that traps itself in the perfect crystal, which gains 1.10 eV with its self-interaction avoided. So it may belong or pass to the host, and that charge may not be stable. HSE06 often makes so wide a gap too narrow, by a few tenths of an eV or, in the widest, by over 2 eV, so levels may lie further from one edge or both than is given, and one just inside the true gap may be missed."], "on_the_method": {"known_error": "This sort of defect wasn't checked systematically, but donors' levels deeper than 0.1 eV were 0.3 eV from measured ones on average, and anion vacancies' 0.5 eV."}}, "run_times": {"this_property": ["Our DFT code, r²SCAN single point (44 atoms, 24 k-points): 37 s on 4 vCPUs (Intel Xeon 6975P-C).", "Our DFT code, HSE06 single point (44 atoms, 12 k-points): 64 s on 16 vCPUs (AMD EPYC).", "Our DFT code, r²SCAN single point with band energies (44 atoms, 36 k-points, bands at 4 k-points): 10 s on 16 vCPUs (AMD EPYC).", "Our DFT code, r²SCAN DFPT Γ-point phonons, permittivity and Born charges with their ground state (44 atoms, 24 k-points, further k-points of its own for the field's response): 3.6 min on 16 vCPUs (AMD EPYC).", "pydefect, finite-size charge corrections, 77 runs: 1 to 4 s each on 4 vCPUs, summing to 2.6 min.", "Its runs, timed or not, include those on the perfect crystal, and the semilocal search for the defect's structures."]}}